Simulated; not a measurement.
{"formula": "LaGeBO5", "space_group": "P3_1", "property": "refractive index and optical absorption", "method": {"name": "r²SCAN by independent particles, moved to HSE06's gap, without excitons, local fields, phonons or spin–orbit coupling", "program": "dft", "known_error": "In our tests on 54 crystals with direct gaps over 1.2 eV, it missed the refractive index measured below the gap by 3% on average, while Abbe numbers were about a quarter too high, and absorption near the edge was often only half the measured."}, "notes": ["r²SCAN misplaces the f levels of La, so the transitions from or to them are unreliable.", "The onsets share the error of HSE06's gap. In our tests on 19 crystals other than halides to which it gave over 6 eV, HSE06 missed the measured gap, mostly an edge of absorption, by 0.65 eV on average, and was usually too narrow.", "The remaining notes are on the crystal's structure and ground state.", "The gap in r²SCAN is typically 20 to 30% too narrow, by our tests."], "values": {"refractive_index_at_long_wavelengths": 1.8, "electronic_permittivity": 3.25, "refractive_index_at_589_nm": 1.82, "refractive_index_at_589_nm_by_polarisation": {"across c": 1.81, "along c": 1.84}, "birefringence_at_long_wavelengths": 0.028, "birefringence_at_589_nm": 0.028, "abbe_number": 56, "onset_of_direct_absorption_at_1_per_μm_eV": 6.57, "onset_above_band_gap_eV": 0.48, "onset_of_direct_absorption_at_10_per_μm_eV": 7.09, "direct_absorption_at_589_nm_per_μm": 0, "efficiency_of_an_ideal_solar_cell_0.5_μm_thick_by_direct_absorption_percent": 0.0}, "measured": ["Measured on LaBGeO5 (phase not stated): refractive index 1.8166 (single crystal, at 632.8 nm, in the basal plane, 296 K, undoped).", "Measured on LaBGeO5 (phase not stated): refractive index 1.8391 (single crystal, at 1152.4 nm, along c, 296 K, undoped).", "Measured on LaBGeO5 (phase not stated): refractive index 1.8012 (single crystal, at 1152.4 nm, in the basal plane, 296 K, undoped).", "Measured on LaBGeO5 (phase not stated): refractive index 1.8925 (single crystal, at 404.7 nm, along c, 296 K, undoped)."], "structure": {"cell": {"a": 7.016, "c": 6.867}, "sites": [["La", "3a", 0.0017, 0.4119, 0], ["Ge", "3a", 0.4207, 0.0059, 0.167], ["B", "3a", 0.0143, 0.8991, 0.9736], ["O", "3a", 0.0137, 0.057, 0.1101], ["O", "3a", 0.1395, 0.6126, 0.6729], ["O", "3a", 0.1549, 0.3479, 0.3452], ["O", "3a", 0.3268, 0.142, 0.3256], ["O", "3a", 0.5478, 0.3897, 0.6564]], "relaxed_in": "r²SCAN", "starting_structure": "a measured one from the Crystallography Open Database"}, "ground_state": {"method": "r²SCAN", "program": "dft", "energy_above_hull_meV_per_atom": 0, "magnetic_order": "none"}, "notes_on_the_results": {"notes": ["Every transition is moved up by 1.23 eV, which makes the least direct gap 6.10 eV, as in HSE06. That is also its band gap, to within 0.02 eV.", "The transition across r²SCAN's least direct gap, at Γ, is weak: its Kane energy 2|p|²/m is 0.02 eV, as a mean over polarisations (0.00 across c and 0.06 along c). The first transition at that point whose mean Kane energy is 1 eV or more lies 0.48 eV higher.", "Direct absorption that is under 1 per μm, but can still matter in a thick piece, begins at the least direct gap of 6.10 eV.", "The polarisations' onsets lie close together: their spread, from where one reaches 1 per μm to where all do, is 0.01 eV.", "Up to 13 eV, the mean ε₂, smoothed, has peaks of 3.8 at 9.1 eV and 3.7 at 10.2 eV."]}, "run_times": {"this_property": ["HSE06 single point with band energies (24 atoms, 18 k-points, bands at 2 k-points): 40 s on 16 vCPUs (AMD EPYC).", "r²SCAN single point with independent-particle optics, 2 runs (24 atoms, 4×4×4 k-mesh): 39 s (1 k-point for the optics, 79 empty bands) and 17 min (102 empty bands) on 4 vCPUs (Intel Xeon).", "Together these used 82 vCPU-minutes."]}}